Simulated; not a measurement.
{"formula": "LiAmTi2O6", "space_group": "Pmc2_1", "property": "electric field gradients and quadrupole couplings", "method": {"name": "r²SCAN", "program": "dft", "known_error": "In our tests on 74 crystals, none a known magnet or with a U, 83 quadrupole couplings lay typically 10% from the measured ones, but small ones can be far off, and in four salts with nearly degenerate d orbitals Fe's Mössbauer splittings were mostly 1.6 to 3 times too large."}, "notes": ["The gradients are for atoms at rest. Vzz is the tensor's principal value of largest size. A coupling is the size of eQVzz/h, for the isotope's tabulated quadrupole moment Q (Stone, IAEA, INDC(NDS)-0833, 2021). A site's number counts its element's sites in the structure's order.", "Spin–orbit coupling is left out, which can move the gradients at and beside Am. In our tests it moved some heavy elements' by next to nothing, and Bi's in Bi₂Se₃ by over half.", "The gradients are those of the magnetic state, whose order, uneven filling of the orbitals or slight distortion can give a site a gradient or an asymmetry that the structure's symmetry forbids. Where it makes a site's atoms differ, the largest is given. An NQR line leaves out the hyperfine field of that order, which would split it.", "The remaining notes are on the crystal's structure and ground state.", "Nearly all the compounds of Am from which the hull is built are copies of like elements' compounds, so a missing competing phase is likelier than usual.", "A partly filled 5f shell has several states in r²SCAN, and a calculation can end in one that is up to 0.1 eV per atom above the lowest, with another gap and another ranking of the magnetic orders. In our tests against measurement, r²SCAN bound trivalent americium too weakly, by about 0.8 eV for each Am atom, and tetravalent by 0.4. So it can make americium divalent where it really isn't.", "The ground state's moments on americium are the spins alone, without the orbital moments that spin–orbit coupling brings. In trivalent americium, the usual kind, the orbital moment cancels the spin, so americium may really have no moment.", "r²SCAN puts the filled 5f levels of americium too high and the empty ones too low, so the real gap may be much wider than r²SCAN's, as it was by 1.5 to 2 eV in our tests of three dioxides.", "With spin–orbit coupling a gap in r²SCAN is usually too narrow, so it needn't be nearer the real one than the gap without.", "r²SCAN can choose the wrong magnetic order, or give one to a crystal that really has none."], "caution": "Some of these results are doubtful; see the notes after them.", "values": {"sites": {"Li": {"Vzz_1e21_V_per_m2": -0.129, "asymmetry": 0.78, "isotope": "7Li", "quadrupole_coupling_size_MHz": 0.125, "highest_NQR_line_MHz": 0.068}, "Am": {"Vzz_1e21_V_per_m2": null}, "Ti": {"Vzz_1e21_V_per_m2": 2.47, "asymmetry": 0.51, "Vzz_axis": "at 54° to its shortest bond (to O)", "isotope": "49Ti", "quadrupole_coupling_size_MHz": 14.8, "highest_NQR_line_MHz": 3.08}, "O1": {"Vzz_1e21_V_per_m2": 1.45, "asymmetry": 0.97, "isotope": "17O", "quadrupole_coupling_size_MHz": 0.898, "highest_NQR_line_MHz": 0.239}, "O2": {"Vzz_1e21_V_per_m2": 1.82, "asymmetry": 1.0, "isotope": "17O", "quadrupole_coupling_size_MHz": 1.13, "highest_NQR_line_MHz": 0.299}, "O3": {"Vzz_1e21_V_per_m2": -1.88, "asymmetry": 0.44, "isotope": "17O", "quadrupole_coupling_size_MHz": 1.16, "highest_NQR_line_MHz": 0.337}, "O4": {"Vzz_1e21_V_per_m2": 1.94, "asymmetry": 0.83, "isotope": "17O", "quadrupole_coupling_size_MHz": 1.2, "highest_NQR_line_MHz": 0.326}}}, "structure": {"cell": {"a": 7.623, "b": 5.313, "c": 5.499}, "sites": [["Li", "2a", 0, 0.2095, 0], ["Am", "2b", 0.5, 0.2383, 0.0781], ["Ti", "4c", 0.2342, 0.2617, 0.5981], ["O", "2a", 0, 0.1549, 0.6257], ["O", "2b", 0.5, 0.3268, 0.6409], ["O", "4c", 0.2155, 0.438, 0.936], ["O", "4c", 0.2971, 0.0433, 0.3442]], "relaxed_in": "r²SCAN", "starting_structure": "a guess, made by putting other elements into another crystal's structure, with its cell estimated from like compounds, by learned potentials and a fit to DFT's volumes"}, "ground_state": {"method": "r²SCAN", "program": "dft", "energy_above_hull_meV_per_atom": 15, "magnetic_order": "antiferromagnetic"}, "notes_on_the_results": {"notes": ["In 10²¹ V/m², Vzz comes out as −15.7 (asymmetry 0.91) at Am. That isn't given as a value, since the f shell may be partly filled, and this calculation can't be relied on for which of its orbitals are filled.", "Where the asymmetry is near 1, Vzz's sign and axis say little."]}, "run_times": {"this_property": ["r²SCAN single point with electric field gradients (20 atoms, 200 k-points, spin-polarised): 1.9 min on 16 vCPUs (Intel Xeon)."]}}